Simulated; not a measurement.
{"formula": "La", "space_group": "P6/mmm", "property": "Bader charges", "method": {"name": "r²SCAN, with Bader's analysis of the density", "program": "our DFT code", "known_error": "In our tests on over 100 crystals, our DFT code's and VASP's mean charges of an element differed by 0.01 e in the median, and by about 0.3 e at most, in perchlorates, where our DFT code's match a calculation with all the electrons."}, "notes": ["Sites are numbered by element in the order of the structure's list, and are given only where an element's atoms differ by 0.05 e or more.", "A Bader charge is not an oxidation state: in a salt it's usually smaller, and in an alloy it also counts how the atoms share the space.", "Our own script averages the atoms' charges, and gives any maximum of the density on a bond between two like atoms of a non-metal or metalloid to those atoms.", "Electrons between the atoms, as in an electride, count as an atom's unless the density has a maximum there."], "structure": {"cell": {"a": 5.973, "c": 3.619}, "sites": [["La", "1a", 0, 0, 0], ["La", "2d", "1/3", "2/3", 0.5]], "relaxed_in": "r²SCAN", "starting_structure": "a calculated one from the Alexandria database"}, "values": {"mean_charges_e": {"La": 0.0}, "charges_of_unlike_sites_e": {"La1": 0.28, "La2": -0.14}, "mean_basin_volumes_Å3": {"La": 37.3}}, "ground_state": {"method": "r²SCAN", "program": "our DFT code", "energy_above_hull_meV_per_atom": 12, "magnetic_order": "none"}, "notes_on_the_results": {"notes": ["The remaining notes are on the crystal's structure and ground state.", "Another structure of this formula, a measured one (COD 9008525) in space group P6_3/mmc, lies 12 meV per atom below the crystal."]}, "run_times": {"this_property": ["Our DFT code, r²SCAN single point with Bader charges (3 atoms, 2,178 k-points): 14 s on 4 vCPUs (AMD EPYC)."]}}